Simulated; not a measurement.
{"formula": "CsC2O2", "space_group": "C2/m", "property": "electric field gradients and quadrupole couplings", "method": {"name": "r²SCAN", "program": "dft", "known_error": "In our tests on 74 crystals, 83 quadrupole couplings of various elements lay typically 10% from the measured ones, and within 25% four times in five, though small ones can be far off."}, "notes": ["The gradients are for atoms at rest. Vzz is the tensor's principal value of largest size. A coupling is the size of eQVzz/h, for the isotope's tabulated quadrupole moment Q (Stone, IAEA, INDC(NDS)-0833, 2021).", "The remaining notes are on the crystal's structure and ground state.", "The gap in r²SCAN is typically 20 to 30% too narrow, by our tests."], "caution": "Some of these results are doubtful; see the notes after them.", "values": {"sites": {"Cs": {"Vzz_1e21_V_per_m2": 2.97, "asymmetry": 0.87, "isotope": "133Cs", "quadrupole_coupling_size_MHz": 0.247, "highest_NQR_line_MHz": 0.049}, "C": {"Vzz_1e21_V_per_m2": 3.45, "asymmetry": 0.43}, "O": {"Vzz_1e21_V_per_m2": -12.9, "asymmetry": 0.53, "Vzz_axis": "at 90° to its shortest bond (to C)", "isotope": "17O", "quadrupole_coupling_size_MHz": 8.01, "highest_NQR_line_MHz": 2.29}}}, "structure": {"cell": {"a": 11.116, "b": 7.018, "c": 4.836, "beta": 92.25}, "sites": [["Cs", "4i", 0.154, 0, 0.2977], ["C", "8j", 0.0476, 0.3948, 0.8975], ["O", "8j", 0.1045, 0.2672, 0.7779]], "relaxed_in": "r²SCAN", "starting_structure": "a calculated one from the Materials Project"}, "ground_state": {"method": "r²SCAN", "program": "dft", "energy_above_hull_meV_per_atom": 239, "magnetic_order": "none"}, "notes_on_the_results": {"notes": ["By Löwdin's projections, O's p orbital along the axis of Vzz holds 1.80 electrons, and the two across it 1.49 each on average. These counts move charge from anions to cations, so they compare only between sites with like neighbours, and to about 0.03 electron. In our tests such counts followed large changes of a gradient, but not always those of about 10%.", "Where the asymmetry is near 1, Vzz's sign and axis say little."]}, "run_times": {"this_property": ["r²SCAN single point with electric field gradients (10 atoms, 243 k-points): 13 s on 4 vCPUs (AMD EPYC).", "r²SCAN single point (10 atoms, 243 k-points): 16 s on 4 vCPUs (AMD EPYC).", "Together these used 1.9 vCPU-minutes."]}}